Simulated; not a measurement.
{"formula": "Ti3TaSn2", "space_group": "Cmmm", "property": "magnetic ordering temperature, exchange couplings and magnons", "method": {"name": "r²SCAN linear response, with a classical Monte Carlo", "program": "The DFT code and UppASD 6.0.2"}, "notes": ["The spins are turned slightly, with all the electrons free to relax, and the energy is mapped on E = −Σ J e·e over pairs of unit vectors, so a positive J favours parallel spins.", "The model leaves out anisotropy, which can hold a collinear order against a small gain.", "The Curie–Weiss temperature is much rougher than an ordering temperature, and can have the wrong sign where couplings compete.", "A coupling's neighbours are the number of such pairs that an atom of its first site has, on average.", "An element's sites are numbered as they come in the structure.", "The values leave out spin–orbit coupling."], "caution": "Some of these results are doubtful; see the notes after them.", "values": {"curie_temperature_K": null, "mean_field_temperature_K": null, "curie_weiss_temperature_K": 85, "model_keeps_the_order": false, "magnon_bandwidth_meV": null, "mean_spins_with_what_they_induce_μB": {"Ti2": 0.41}, "chief_couplings": [{"pair": "Ti2–Ti2", "distance_Å": 3.08, "neighbours": 2, "J_meV": 5.09}, {"pair": "Ti2–Ti2", "distance_Å": 3.73, "neighbours": 2, "J_meV": -0.27}, {"pair": "Ti2–Ti2", "distance_Å": 4.4, "neighbours": 2, "J_meV": 1.55}, {"pair": "Ti2–Ti2", "distance_Å": 4.53, "neighbours": 1, "J_meV": 2.32}, {"pair": "Ti2–Ti2", "distance_Å": 4.84, "neighbours": 4, "J_meV": 0.76}, {"pair": "Ti2–Ti2", "distance_Å": 5.87, "neighbours": 2, "J_meV": -2.48}, {"pair": "Ti2–Ti2", "distance_Å": 6.94, "neighbours": 2, "J_meV": 1.56}, {"pair": "Ti2–Ti2", "distance_Å": 7.04, "neighbours": 4, "J_meV": 0.77}]}, "structure": {"cell": {"a": 4.396, "b": 13.384, "c": 3.731}, "sites": [["Ti", "2a", 0, 0, 0], ["Ti", "4i", 0, 0.3306, 0], ["Ta", "2c", 0.5, 0, 0.5], ["Sn", "4j", 0, 0.1564, 0.5]], "relaxed_in": "r²SCAN", "starting_structure": "a calculated one from the Alexandria database"}, "ground_state": {"method": "r²SCAN", "program": "dft", "energy_above_hull_meV_per_atom": 22, "magnetic_order": "ferromagnetic", "kind_of_order_is_decided_in_this_method": false}, "notes_on_the_results": {"notes": ["In this calculation it is a metal.", "All of one atom's couplings add up to: Ti2 +21.9 meV. The model fades them out between 12 and 24 Å, and each sum is of the faded ones, though the chief couplings are given whole. Couplings that aren't listed change these sums markedly.", "Cooled in UppASD, the model ends in a spiral with a period of about 13 Å, 3.7 meV per spin below this order. That gain is 25.2% of the cooled state's energy. In that state the Ti2–Ti2 pairs at 4.84 Å that are parallel in this order have a mean cosine of −0.22, and the Ti2–Ti2 pairs at 5.87 Å that are parallel in this order have a mean cosine of −0.22.", "In a classical Monte Carlo (UppASD) the cooled state orders at 90 K, against 113 K in mean field. Since that state isn't the collinear order that was calculated, neither of its temperatures is given as a value. Couplings from small turns may not hold so far from the calculated order, so they suggest only that turning some spins would lower it. Moments this small change their size as they turn, which the model leaves out, so the temperatures may be wrong by a factor of two or more.", "The response is on a k-mesh of 936 points, with a smearing of 0.1 eV.", "A metal's distant couplings converge slowly. In our test on 142 metals of up to 16 atoms, by the force theorem, a k-mesh 1.5 times as fine, with the couplings faded out by 36 Å, changed the mean-field temperature by a median 1%. It changed those stiffnesses and magnon speeds that we would give as values by a median 3%, and one in ten by over 14%, and it reversed the order's stability against small turns in 9 of the metals.", "The remaining notes are on the crystal's structure and ground state.", "Another structure of this formula, one built by analogy with a form of Ti₃NbAl₂, in space group P-3m1, lies 13 meV per atom below the crystal.", "The magnetic order is undecided, since the lowest states are too close to rank with confidence. DFT often gives a metal weak moments that the real one lacks, so this one's may not be real."]}, "run_times": {"this_property": ["r²SCAN single point (6 atoms, 120 k-points, spin-polarised, light settings): 8 s on 4 vCPUs (AMD EPYC).", "r²SCAN single point with exchange couplings (6 atoms, 936 k-points, spin-polarised): 16 min on 8 vCPUs (Intel Xeon).", "UppASD, classical Heisenberg Monte Carlo temperature scan with the model's ground state (2 spins and 1,064 couplings per cell, supercells of some thousands of spins): 8.6 min on 2 vCPUs (Intel Xeon).", "Together these used 2.4 vCPU-hours."]}}